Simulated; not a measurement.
{"formula": "ScZrTe3", "space_group": "C2/m", "property": "relaxed structure and formation energy", "method": {"name": "r²SCAN+rVV10", "program": "dft"}, "notes": ["A learned potential took the relaxation's first steps, and DFT finished it. No distortion of lower symmetry was looked for, except any that an order of spins or orbitals brings, so the crystal may be unstable against one.", "The values with spin–orbit coupling rest on a further run, with no atom moved. All the others leave it out.", "The hull is built from a list of measured and predicted phases of these elements, in the same method. Most of those were relaxed by a learned potential and then loosely by DFT, which in a few left the potential's cell as it was.", "In our tests the cohesive energies of 22 transition metals missed by 0.4 eV per atom on average, and a compound carries its elements' errors in proportion.", "The states at the Fermi level are averaged over about 0.1 eV.", "A label such as Te1 counts that element's sites, in the structure's order.", "The formation energy is relative to hcp Sc (ferromagnetic in r²SCAN+rVV10, unlike the real metal; the moments lower that metal by about 40 meV per Sc atom), ω-Zr (lower in r²SCAN+rVV10 than its usual form) and trigonal Te.", "Our list of phases has no other structure of this formula, so none was compared."], "structure": {"cell": {"a": 7.049, "b": 12.272, "c": 7.079, "beta": 110.31}, "sites": [["Sc", "4g", 0, 0.1696, 0], ["Zr", "4h", 0, 0.3337, 0.5], ["Te", "4i", 0.2469, 0, 0.2483], ["Te", "8j", 0.249, 0.1594, 0.7496]], "relaxed_in": "r²SCAN+rVV10", "before_relaxation": {"source": "a calculated one from the Alexandria database", "space_group": "C2/m", "cell": {"a": 7.081, "b": 12.365, "c": 7.096, "beta": 110.53}, "sites": [["Sc", "4g", 0, 0.1706, 0], ["Zr", "4h", 0, 0.3331, 0.5], ["Te", "4i", 0.2464, 0, 0.2479], ["Te", "8j", 0.2487, 0.1582, 0.7494]]}}, "values": {"formation_energy_eV_per_atom": -1.185, "energy_above_hull_meV_per_atom": 76, "cohesive_energy_eV_per_atom": 4.73, "band_gap_eV": 0.0, "states_at_fermi_level_per_eV_per_atom": 0.49, "unenhanced_sommerfeld_coefficient_mJ_per_K2_per_mol_of_atoms": 1.17, "density_g_per_cm3": 6.0, "volume_Å3_per_atom": 28.71, "magnetic_order": "none", "formation_energy_with_spin_orbit_eV_per_atom": -1.176, "band_gap_with_spin_orbit_eV": 0.0, "states_at_fermi_level_with_spin_orbit_per_eV_per_atom": 0.5, "dimensions_of_bonding": 3, "is_polar": false, "nearest_neighbours_Å": {"Zr–Te": 2.88, "Sc–Te": 2.89}, "neighbours": {"Sc": "6 Te (2 at 2.89, 2 at 2.90 and 2 at 2.92 Å) [ScTe₆ octahedron]", "Zr": "6 Te (2 at 2.88, 2 at 2.90 and 2 at 2.94 Å) [ZrTe₆ octahedron]", "Te1": "2 Zr at 2.88 Å and 2 Sc at 2.89 Å", "Te2": "2 Sc at 2.90 and 2.92 Å and 2 Zr at 2.90 and 2.94 Å"}, "lowest_mixture_of_other_formulas": [{"formula": "Sc2Te3", "space_group": "Fddd", "share_of_atoms": 0.5, "formation_energy_eV_per_atom": -1.442, "structure_is_from": "the Materials Project"}, {"formula": "Zr5Te8", "space_group": "C2/m", "share_of_atoms": 0.433, "formation_energy_eV_per_atom": -1.08, "structure_is_by_analogy": true}, {"formula": "ZrTe", "space_group": "P-6m2", "share_of_atoms": 0.067, "formation_energy_eV_per_atom": -1.074, "structure_is_from": "the Materials Project"}], "energy_above_that_mixture_meV_per_atom": 76}, "notes_on_the_results": {"notes": ["Through its 6 Te, Sc shares edges with 3 Sc and 4 Zr, and corners with 4 Zr. Through its 6 Te, Zr shares edges with 4 Sc and 3 Zr, and corners with 4 Sc.", "No lower state came from starting with parallel or opposed spins."], "on_the_method": {"known_error": "On compounds with a large volume per atom in our tests, it missed measured formation enthalpies by 0.06 eV per atom and volumes by 1.7% on average. Its competing phases and elements may have used any of our builds. Put on one zero, their energies agreed within 0.13 meV per atom in nine of ten, but about one magnetic run in fifty ended in another state."}}, "run_times": {"relaxation_and_ground_state": ["The learned potential PET-MAD, first guess at the structure, which DFT may not use (10 atoms): 16 s on 4 vCPUs (AMD EPYC).", "r²SCAN+rVV10 single point, 4 runs (10 atoms): from 10 s (5×5×5 k-mesh, light settings) to 35 s (36 k-points, spin-polarised) on 4 vCPUs, summing to 97 s.", "r²SCAN+rVV10 single point, 10 runs: from 3 s (10 atoms, 150 k-points, light settings) to 42 s (20 atoms, 75 k-points, spin-polarised, light settings) on 16 vCPUs, summing to 2.5 min.", "r²SCAN+rVV10 relaxation (10 atoms, 135 k-points, 6 steps): 16 s on 16 vCPUs (Intel Xeon).", "r²SCAN+rVV10 single point with band energies (10 atoms, 180 k-points, bands at 222 k-points): 20 s on 16 vCPUs (Intel Xeon).", "r²SCAN+rVV10 single point with density of states (10 atoms, 4×4×4 k-mesh, 8×8×8 k-mesh for the density of states): 8 s on 16 vCPUs (AMD EPYC).", "r²SCAN+rVV10+SOC single point with density of states (10 atoms, 4×4×4 k-mesh, 8×8×8 k-mesh for the density of states): 33 s on 16 vCPUs (AMD EPYC).", "Together these used 68 vCPU-minutes."]}}